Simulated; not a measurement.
{"formula": "Mg4PdGa", "space_group": "I422", "property": "electric field gradients and quadrupole couplings", "method": {"name": "r²SCAN", "program": "our DFT code", "known_error": "In our tests on 74 crystals, 83 quadrupole couplings of various elements lay typically 10% from the measured ones, and within 25% four times in five, though small ones can be far off."}, "notes": ["The gradients are for atoms at rest. Vzz is the tensor's principal value of largest size. A coupling is the size of eQVzz/h, for the isotope's tabulated quadrupole moment Q (Stone, IAEA, INDC(NDS)-0833, 2021).", "The gradient at Pd is what is left of large parts that cancel. In our repeats of gradients over 0.3 × 10²¹ V/m² that passed our other checks, our DFT code's and VASP's sizes differed by over a quarter at 3 of 36 sites of Pd and 12 of 55 of Pt."], "caution": "Some of these results are doubtful; see the notes after them.", "values": {"sites": {"Mg": {"Vzz_1e21_V_per_m2": -1.27, "asymmetry": 0.89, "isotope": "25Mg", "quadrupole_coupling_size_MHz": 6.11, "highest_NQR_line_MHz": 1.65}, "Pd": {"Vzz_1e21_V_per_m2": -3.11, "asymmetry": 0.0, "isotope": "105Pd", "quadrupole_coupling_size_MHz": 49.6, "highest_NQR_line_MHz": 14.9}, "Ga": {"Vzz_1e21_V_per_m2": -5.35, "asymmetry": 0.0, "Vzz_axis": "along c (towards a neighbouring Pd)", "isotope": "69Ga", "quadrupole_coupling_size_MHz": 22.1, "highest_NQR_line_MHz": 11.1}}}, "structure": {"cell": {"a": 6.649, "c": 5.2}, "sites": [["Mg", "8j", 0.163, 0.663, 0.25], ["Pd", "2a", 0, 0, 0], ["Ga", "2b", 0, 0, 0.5]], "relaxed_in": "r²SCAN", "starting_structure": "a calculated one from the Alexandria database"}, "ground_state": {"method": "r²SCAN", "program": "our DFT code", "energy_above_hull_meV_per_atom": 0, "magnetic_order": "none"}, "notes_on_the_results": {"notes": ["By Löwdin's projections, Ga's p orbital along the axis of Vzz holds 1.16 electrons, and the two across it 1.24 each on average. These counts move charge from anions to cations, so they compare only between sites with like neighbours, and to about 0.03 electron. In our tests an imbalance of under 0.2 electron followed the gradient poorly.", "At Mg and Pd, a coarser mesh of k-points may change the gradient by up to a quarter, or by 0.04 × 10²¹ V/m² where it is small.", "Where the asymmetry is near 1, Vzz's sign and axis say little."]}, "run_times": {"this_property": ["Our DFT code, r²SCAN single point with electric field gradients (6 atoms, 16×16×16 k-mesh): 18 s on 16 vCPUs (AMD EPYC).", "Our DFT code, r²SCAN single point with electric field gradients (6 atoms, 12×12×12 k-mesh): 26 s on 4 vCPUs (AMD EPYC).", "Our DFT code, r²SCAN single point (6 atoms, 768 k-points): 19 s on 4 vCPUs (AMD EPYC).", "Together these used 7.8 vCPU-minutes."]}}